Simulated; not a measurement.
{"material": "bilayer Ni(OH)₂", "family": "bilayers of layered halides, oxides and other crystals", "design": {"layer": "Ni(OH)2"}, "joint": "bilayer Ni(OH)₂", "method": "Two layers in vacuum, at 0 K, with their atoms and lattice relaxed in r²SCAN+rVV10 (PAW, 500 eV, and 700 eV for the lattice). They are also pressed up to 1.2 Å closer and relaxed again, and the lower minimum is kept. Stiffnesses are those between the layers' centres of mass, with each plane of atoms free to move as a whole, and that for shear is the mean of two directions. The parted layers keep the joint's lattice. Where a crystal has two unlike gaps that alternate, only one is calculated. Band gaps are found on a k-mesh, where any spin–orbit shift is r²SCAN's, and any shift to HSE06 is interpolated from a mesh that may be coarser. Energies and forces have no spin–orbit coupling or dipole correction. No other stacking, magnetic order or charge-density wave is sought.", "check_against_measurements": {"summary": "The gap was compared with those of 43 bulk crystals (Crystallography Open Database), 36 of them with halogens outermost. On the 40 that gave a value it was 0.02 Å too wide on average, and 0.11 Å off in a change between two of them, against 1.0 Å for predicting none. Only three had gaps under 2 Å, which came out about 0.16 Å too narrow, and without them the error is 0.09 Å against 0.46. All but one had at most 8 atoms in a layer's cell, as only half of the list does. The comparison leaves out hydroxides, which are unchecked, and five layers with pnictogens outermost that had been compared earlier, one of which was 1.1 Å wider than its bulk crystal. The stiffnesses were compared with 13 crystals' each, nearly all from a bulk crystal's elastic constants or vibrations, which needn't be a bilayer's. A change in the shear stiffness was off by a factor of 2.3, against 2.7 for predicting none, and one in the normal stiffness by a factor of 2.6, which is no better than predicting none. Without that same pnictogen the factors are 1.5 and 1.9. The work of separation is unchecked.", "properties": {"gap between the layers": {"bar": "met", "least_change_taken_as_resolved": "0.35 Å"}}, "failed": {"normal stiffness": "an error in a change of 0.96 in the logarithm, against a bar of 0.25 and 0.88 for predicting no change"}}, "start": "The layers began as they lie in a library's structure of the crystal, in space group 164, which a learned potential had relaxed. Their gap began at 0.58 Å. Once relaxed, they were pressed 1.2 Å closer and relaxed again, which led to the same energy, within 0.002 J/m².", "spins": "The spins began parallel. In one layer as it began, they lower the cell's energy by 1.66 eV. The cell's moment is 4.00 μB.", "k_mesh": [20, 20], "values": {"normal_stiffness_GPa_per_nm": 177.5, "breathing_mode_per_cm": 73.6, "breathing_mode_share_of_rigid_motion": 1.0, "shear_stiffness_GPa_per_nm": 87.6, "shear_modes_per_cm": [51.6, 51.7], "gap_between_outermost_nuclei_angstrom": 0.528, "nearest_atoms": "H–H", "nearest_distance_angstrom": 1.87, "work_of_separation_J_per_m2": 0.632, "rigid_pull_angstrom_and_J_per_m2": [[-0.3595, 0.1909], [-0.1795, 0.0382], [0.0005, 0.0], [0.1805, 0.0248], [0.3605, 0.0801], [0.5405, 0.1467], [0.7205, 0.2139], [0.9005, 0.2764], [1.0805, 0.3317]], "one_layer_as_it_lies_in_the_joint": {"method": "HSE06 without spin–orbit coupling", "band_gap_eV": 3.1}, "bilayer": {"method": "HSE06 without spin–orbit coupling", "band_gap_eV": 3.18}}, "structure_before_relaxing": {"lattice_angstrom": [[3.1778, 0.0, 0.0], [-1.5889, 2.752, 0.0], [0.0, 0.0, 22.68]], "symbols": ["Ni", "O", "O", "H", "H", "Ni", "O", "O", "H", "H"], "positions_angstrom": [[0.0, 0.0, 9.068], [0.0, 1.835, 8.058], [1.589, 0.917, 10.078], [0.0, 1.835, 7.085], [1.589, 0.917, 11.051], [0.0, 0.0, 13.612], [0.0, 1.835, 12.602], [1.589, 0.917, 14.622], [0.0, 1.835, 11.629], [1.589, 0.917, 15.595]], "layer": [0, 0, 0, 0, 0, 1, 1, 1, 1, 1]}, "structure": {"lattice_angstrom": [[3.1061, 0.0, 0.0], [-1.5531, 2.69, 0.0], [0.0, 0.0, 22.68]], "symbols": ["Ni", "O", "O", "H", "H", "Ni", "O", "O", "H", "H"], "positions_angstrom": [[0.0, 0.0, 9.1], [0.0, 1.793, 8.097], [1.553, 0.897, 10.111], [0.0, 1.793, 7.138], [1.553, 0.897, 11.076], [0.0, 0.0, 13.579], [0.0, 1.793, 12.568], [1.553, 0.897, 14.582], [0.0, 1.793, 11.604], [1.553, 0.897, 15.542]], "layer": [0, 0, 0, 0, 0, 1, 1, 1, 1, 1]}, "run_times": ["r²SCAN+rVV10 single points (5 atoms): 14 s on 4 vCPUs (Intel Xeon).", "r²SCAN+rVV10 single points (5 atoms): 6 s on 16 vCPUs (AMD EPYC).", "r²SCAN+rVV10 relaxation of the lattice in the DFT code, 2 runs (10 atoms): 77 to 82 s each on 16 vCPUs (AMD EPYC).", "r²SCAN+rVV10 relaxation, 3 runs (5 to 10 atoms): 12 to 23 s each on 16 vCPUs (AMD EPYC).", "r²SCAN+rVV10 single points, 35 runs (10 atoms): 10 to 109 s each on 16 vCPUs (AMD EPYC, Intel Xeon).", "r²SCAN+rVV10 band edges, 4 runs (5 to 10 atoms): 5 to 8 s each on 16 vCPUs (AMD EPYC).", "HSE06 band edges, 2 runs (5 to 10 atoms): 50 to 107 s each on 16 vCPUs (AMD EPYC, Intel Xeon)."]}